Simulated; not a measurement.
{"title": "On fluorinated bixbyite In₂O₃(111), with 3.4 F per nm², one In atom takes 1 tfac in exchange for the surface's halide", "sort": "ligand exchange", "process": "A model of a step in thermal atomic layer etching. Materials and reagents are varied systematically, so this pair needn't be a known or workable etch.", "surface": "fluorinated bixbyite In₂O₃(111), with 3.4 F per nm². The reacting atom is one of the top In atoms, chosen for its bonds to F. It starts with 3 O and 3 F as neighbours, of which no F is terminal.", "notation": "Each energy is that of its equation's right side less the left, so it's negative where energy is released. What isn't in square brackets is a gas. tfac is trifluoroacetylacetonate.", "series": [{"series": "On fluorides and fluorinated surfaces, a metal atom takes 1 tfac in exchange for the surface's halide", "what_changes": "the surface", "here": "fluorinated bixbyite In₂O₃(111), with 3.4 F per nm²"}, {"series": "On fluorinated bixbyite In₂O₃(111), with 3.4 F per nm², one In atom takes 1 of an anionic ligand in exchange for the surface's halide", "what_changes": "the ligand", "here": "tfac"}, {"series": "On fluorinated bixbyite In₂O₃(111), with 3.4 F per nm², one In atom takes one tfac after another", "what_changes": "their number", "here": 1}], "method": {"slab": "The slab was cut from the bulk crystal, with 3 trilayers, of which the lowest is held. Some of the top layer's O were each exchanged for two F, at places that were sought with the learned potential PET-MAD and ranked in r²SCAN+rVV10. Its back has the same ending, which is held too. For this record DFT relaxed all but the 43 held atoms of the slab's 126 (In₄₈O₆₆F₁₂), in a periodic cell of 14.32 by 14.32 Å at 120° (1.78 nm²) that is 27.5 Å high.", "dft": "Plane-wave PAW DFT in our DFT code, with a cutoff of 570 eV (around which the plane waves fade out), a 2×2 mesh of k-points shifted from Γ by 0.5 and 0.5 of a step, Gaussian smearing of 0.02 eV and a dipole correction. Each gas is one molecule in a box, at the same cutoff. Structures were converged on r²SCAN+rVV10's own forces, to 0.03 eV/Å unless a doubt says otherwise, by our optimiser, in which a learned potential only chooses the next point. Each energy is then a single point with a search for lower electronic states, magnetic ones included. The values in HSE06-D3(BJ), rev-vdW-DF2, RPBE and ωB97M-V are such single points on r²SCAN+rVV10's structures, and not those methods' own minima or saddles. RPBE has no dispersion term, so can put a state that dispersion binds, as it does a large adsorbed molecule, far too high.", "search": "Each changed surface was searched with the potential PET-MAD-S 1.6, learned from r²SCAN without spin, with D3(BJ) added, in 288 to 576 relaxations from random starts, short hot dynamics, ligands placed anew and hops of anions. Only forms in which every ligand is whole and bonded to the reacting atom, and no other metal atom has moved by over 1.6 Å, were counted. Those counts include a deeper search, from new starts and with more moves of anions, for the surface without its In atom and 3 F. The vacancy was also searched without the limit on moves, which gained 0.1 eV at most. Molecules' shapes and spins were searched with the learned potential OrbMol-v2. DFT relaxed the lowest one or few of each, and its own lowest is given. A lower form may exist."}, "known_errors": ["This sort missed our check against the temperatures at which chlorosilanes and TiCl₄ begin to etch fluoride powders, which tests only an order. Over 17 cases, the energy of an atom's whole removal from one flat face in r²SCAN+rVV10 put 28 of 38 like pairs (74%) in the measured order, where the mark was 75% and chance gives 50%. Those cases rest on seven slabs, and no other ligand or sort of surface was tested.", "A search with twice the effort and another seed led DFT to a form of one of the changed surfaces over 0.1 eV lower in 11 of 46 repeated cases (by up to 1.33 eV). Those repeats were made without any deeper search. On halides, slabs with 1.5 to 2.1 times the atoms changed 12 cases' energies by 0.076 eV on average (2.1% of their mean size), and by at most 0.22. VASP, on the same structures and where it found the same total moments, changed 26 cases' energies by 0.035 eV on average (1.3% of their mean size), and by at most 0.18. A finer k-mesh changed 24 cases' energies by 0.007 eV on average (0.2% of their mean size), and by at most 0.08.", "With two or more ligands on the atom, one search alone can miss a far lower form. ", "Molecules and crystals passed our check of the changes between like cases, against measured or tabulated enthalpies, which include the vibrations that these energies lack. r²SCAN+rVV10's mean errors, with their shares of the enthalpies' mean size, were 0.17 eV (5%) for 19 sublimations of halides, 0.10 eV (9%) for 13 gaseous dimers and adducts, 0.31 eV (33%) for 9 gas reactions that each exchange two to four F for Cl (half of it from InF₃ alone) and 0.33 eV (35%) for 4 reactions that form gaseous acetylacetonates. In the first two groups its values mostly lie above the enthalpies. On r²SCAN+rVV10's structures the four shares were 4, 8, 50 and 52% in HSE06-D3(BJ); 11, 10, 39 and 46% in rev-vdW-DF2; 43, 42, 41 and 53% in RPBE; 4, 5, 35 and 24% in ωB97M-V.", "Energies are electronic ones, extrapolated to no smearing, with no zero-point, thermal or entropy terms and no spin–orbit coupling. They hold for this slab and coverage, and the slab's size wasn't varied for this case.", "These are differences between minima. No barrier was calculated, nor any decomposition of the ligands, and each gas is the one written molecule, though some would condense or form larger ones."], "values": [{"quantity": "energy to take up the last ligand from its acid", "definition": "[the starting surface] + Htfac → [the surface with 1 tfac on its In atom and 1 F fewer] + HF", "eV": {"r²SCAN+rVV10": -0.26, "HSE06-D3(BJ)": -0.33, "rev-vdW-DF2": -0.04, "RPBE": 0.9, "ωB97M-V": -0.35}, "agreement": "The 4 methods with dispersion agree on the sign, and span 0.31 eV, or 119% of r²SCAN+rVV10's value. RPBE, without dispersion, has the opposite sign to r²SCAN+rVV10."}, {"quantity": "energy for the atom to leave with its ligands", "definition": "[the surface with 1 tfac on its In atom and 1 F fewer] → [the surface without its In atom and 3 F] + InF₂(tfac)", "eV": {"r²SCAN+rVV10": 6.07, "HSE06-D3(BJ)": 5.66, "rev-vdW-DF2": 4.9, "RPBE": 2.47, "ωB97M-V": 6.14}, "agreement": "The 4 methods with dispersion agree on the sign, and span 1.24 eV, or 20% of r²SCAN+rVV10's value. RPBE, without dispersion, has the same sign as r²SCAN+rVV10."}, {"quantity": "energy for the atom to leave as its plain halide", "definition": "[the starting surface] → [the surface without its In atom and 3 F] + InF₃", "eV": {"r²SCAN+rVV10": 6.65, "HSE06-D3(BJ)": 6.17, "rev-vdW-DF2": 5.54, "RPBE": 3.88, "ωB97M-V": 6.68}, "agreement": "The 4 methods with dispersion agree on the sign, and span 1.14 eV, or 17% of r²SCAN+rVV10's value. RPBE, without dispersion, has the same sign as r²SCAN+rVV10."}, {"quantity": "energy of the whole removal from this site", "definition": "[the starting surface] + Htfac → [the surface without its In atom and 3 F] + InF₂(tfac) + HF", "eV": {"r²SCAN+rVV10": 5.81, "HSE06-D3(BJ)": 5.33, "rev-vdW-DF2": 4.86, "RPBE": 3.37, "ωB97M-V": 5.79}, "agreement": "The 4 methods with dispersion agree on the sign, and span 0.95 eV, or 16% of r²SCAN+rVV10's value. RPBE, without dispersion, has the same sign as r²SCAN+rVV10."}], "notes": ["In the search for the surface with 1 tfac on its In atom and 1 F fewer, the learned potential met a form 0.15 eV below its own lowest, in which a ligand was no longer bonded to the reacting atom, and which DFT didn't calculate. That form was passed over, so the state may be metastable.", "With 1 tfac, 1 of the surface's own F has gone to a new site, and that state's energy includes this, on which the methods can differ much."], "states": {"about": "All of these are r²SCAN+rVV10's, unless a key names another method. An atom's number is its place in the cell, and a bonded neighbour is any atom within about 1.3 times the sum of the covalent radii. A slab's gap and edges are those of the whole thin slab at its k-points, surface states and underside included, so they aren't the material's own. Those points omit Γ, so they can overstate even the slab's gap, and serve only to compare states. Where a molecule has no bound empty level, its LUMO is a state of its box. The dipole is the whole cell's, and is positive where its positive end is on top. Numbers differ from state to state. Positions are those of the reacting atom, its ligands and their bonded neighbours, or of the atoms around a vacancy, with the vacuum along +z.", "each": [{"state": "the starting surface", "formula": "In₄₈O₆₆F₁₂", "bonded_neighbours_Å": {"In102": "O85 2.11, O86 2.11, O84 2.11, F122 2.22, F123 2.22, F121 2.22"}, "bonds_that_tie_it_to_the_surface_Å": {"In102": [2.11, 2.11, 2.11, 2.22, 2.22, 2.22]}, "bader_charges_e": {"In102": 2.03}, "gap_eV": {"r²SCAN+rVV10": 1.99, "HSE06-D3(BJ)": 2.96}, "band_edges_from_the_vacuum_eV": {"r²SCAN+rVV10": {"highest_filled": -7.25, "lowest_empty": -5.26}, "HSE06-D3(BJ)": {"highest_filled": -7.94, "lowest_empty": -4.98}}, "dipole_e_Å": 0.04, "positions_Å": "O84 15.99 0.97 12.30; O85 14.33 -1.93 12.30; O86 12.65 0.96 12.30; In102 14.32 0.00 13.16; F121 14.38 1.89 14.32; F122 12.66 -0.89 14.32; F123 15.92 -0.99 14.32"}, {"state": "the surface with 1 tfac on its In atom and 1 F fewer", "formula": "In₄₈C₅H₄O₆₈F₁₄", "other_starts_relaxed_by_dft_lie_higher_by_eV": [0.11, 0.21, 0.21], "bonded_neighbours_Å": {"In102": "O84 2.09, O86 2.10, O85 2.11, O135 2.32, F121 2.20, F122 2.21"}, "bonds_that_tie_it_to_the_surface_Å": {"In102": [2.09, 2.1, 2.11, 2.2, 2.21]}, "ligands'_bonds_to_metal_atoms_Å": ["tfac: O126–In111 2.20, O135–In102 2.32, O135–In111 2.35"], "rise_from_its_starting_place_Å": 0.01, "bader_charges_e": {"In102": 2.01, "O126": -1.23, "O135": -1.27, "sum over the ligands": -0.72}, "gap_eV": {"r²SCAN+rVV10": 2.01, "HSE06-D3(BJ)": 2.98}, "band_edges_from_the_vacuum_eV": {"r²SCAN+rVV10": {"highest_filled": -6.71, "lowest_empty": -4.7}, "HSE06-D3(BJ)": {"highest_filled": -7.4, "lowest_empty": -4.42}}, "dipole_e_Å": 0.59, "positions_Å": "O84 16.01 0.97 12.28; O85 14.27 -1.91 12.34; O86 12.72 0.99 12.30; In102 14.37 0.03 13.18; In111 10.95 0.26 13.33; F121 14.49 1.86 14.39; F122 15.96 -0.99 14.33; O126 9.79 -0.51 15.03; C127 10.18 -1.06 16.10; C128 9.00 -1.62 16.92; F129 8.46 -2.65 16.23; F130 9.35 -2.07 18.13; F131 8.05 -0.69 17.07; C132 11.47 -1.26 16.57; C133 12.66 -1.00 15.89; C134 13.96 -1.27 16.56; O135 12.70 -0.58 14.66; H136 11.57 -1.69 17.56; H137 14.67 -0.48 16.35; H138 13.83 -1.40 17.63; H139 14.37 -2.20 16.15"}, {"state": "Htfac", "formula": "C₅H₅O₂F₃", "bonded_neighbours_Å": {"H1": "O11 1.02"}, "bader_charges_e": {"H1": 0.65, "O11": -1.19}}, {"state": "HF", "formula": "HF", "bonded_neighbours_Å": {"H1": "F2 0.92"}, "bader_charges_e": {"H1": 0.72, "F2": -0.72}}, {"state": "the surface without its In atom and 3 F", "formula": "In₄₇O₆₆F₉", "other_starts_relaxed_by_dft_lie_higher_by_eV": [0.38, 0.4, 0.47], "bonded_neighbours_Å": {"O86": "In110 2.06, In61 2.08, In100 2.13", "O85": "In109 2.06, In59 2.08, In101 2.13", "O84": "In108 2.06, In60 2.08, In99 2.13", "F120": "In110 2.12, In101 2.21", "F121": "In109 2.12, In99 2.21", "In110": "O86 2.06, O92 2.15, O89 2.15, O117 2.16, F120 2.12", "In109": "O85 2.06, O91 2.15, O88 2.15, O119 2.16, F121 2.12", "In108": "O84 2.06, O90 2.15, O87 2.15, O118 2.16, F122 2.12"}, "gap_eV": {"r²SCAN+rVV10": 1.71, "HSE06-D3(BJ)": 2.71}, "dipole_e_Å": 0.43, "positions_Å": "O84 16.06 0.93 12.23; O85 14.26 -1.97 12.23; O86 12.65 1.04 12.23; In108 16.14 2.71 13.27; In109 15.75 -2.93 13.27; In110 11.07 0.22 13.27; F120 12.13 -1.15 14.48; F121 16.41 -1.32 14.48"}, {"state": "InF₂(tfac)", "formula": "InC₅H₄O₂F₅", "bonded_neighbours_Å": {"In1": "F2 1.93, F3 1.93, O13 2.10, O4 2.10"}, "bader_charges_e": {"In1": 2.06, "F2": -0.71, "F3": -0.71, "O4": -1.2, "O13": -1.22}, "homo_lumo_gap_eV": {"r²SCAN+rVV10": 3.71, "HSE06-D3(BJ)": 4.55}, "positions_Å": "In1 7.37 11.64 8.08; F2 6.14 12.50 9.29; F3 7.57 12.20 6.24; O4 7.17 9.55 8.19; C5 8.06 8.79 8.69; C6 7.63 7.31 8.64; F7 7.40 6.95 7.37; F8 8.55 6.49 9.14; F9 6.50 7.15 9.34; C10 9.29 9.11 9.23; C11 9.83 10.40 9.35; C12 11.19 10.58 9.96; O13 9.26 11.48 8.98; H14 9.89 8.29 9.60; H15 11.85 10.99 9.20; H16 11.60 9.65 10.34; H17 11.13 11.32 10.76"}, {"state": "InF₃", "formula": "InF₃", "bonded_neighbours_Å": {"In1": "F4 1.92, F3 1.92, F2 1.92"}, "bader_charges_e": {"In1": 2.05, "F4": -0.68}}]}, "run_times": ["r²SCAN+rVV10 relaxation in our DFT code, with the learned potential PET-MAD choosing the steps, 13 runs (122 to 139 atoms): 87 to 688 s each on 16 vCPUs (AMD EPYC, Intel Xeon).", "r²SCAN+rVV10 single point in our DFT code, with a search for lower electronic states, 13 runs (122 to 139 atoms): 194 to 462 s each on 16 vCPUs (AMD EPYC, Intel Xeon 6975P-C).", "search for low forms with the learned potential PET-MAD and D3(BJ), 5 runs (122 to 139 atoms): 2,041 to 3,901 s each on 16 vCPUs (AMD EPYC, Intel Xeon).", "search for low forms with the learned potential PET-MAD and D3(BJ) (126 atoms): 1,986 s on 32 vCPUs (AMD EPYC).", "rev-vdW-DF2 single point in our DFT code, with a search for lower electronic states, 4 runs (122 to 139 atoms): 163 to 205 s each on 16 vCPUs (AMD EPYC).", "RPBE single point in our DFT code, with a search for lower electronic states, 4 runs (122 to 139 atoms): 143 to 199 s each on 16 vCPUs (AMD EPYC).", "HSE06-D3(BJ) single point in our DFT code, with a search for lower electronic states, 2 runs (122 to 126 atoms): 30 to 31 s each on one H200.", "ωB97M-V single point in our DFT code, with a search for lower electronic states, 2 runs (122 to 126 atoms): 99 to 112 s each on one H200.", "HSE06-D3(BJ) single point in our DFT code, with a search for lower electronic states, 2 runs (122 to 139 atoms): 34 to 41 s each on one H100.", "ωB97M-V single point in our DFT code, with a search for lower electronic states, 2 runs (122 to 139 atoms): 114 to 137 s each on one H100.", "search for a molecule's low forms with the learned potential OrbMol-v2, 4 runs (2 to 17 atoms): 16 to 101 s each on 8 vCPUs (AMD EPYC).", "r²SCAN+rVV10 relaxation of a molecule in our DFT code, with the learned potential OrbMol-v2 choosing the steps, 4 runs (2 to 17 atoms): 12 to 80 s each on 16 vCPUs (AMD EPYC, Intel Xeon).", "r²SCAN+rVV10 single point of a molecule in our DFT code, with a search for lower electronic states, 2 runs (15 to 17 atoms): 33 to 43 s each on 16 vCPUs (AMD EPYC).", "rev-vdW-DF2 single point of a molecule in our DFT code, with a search for lower electronic states, 2 runs (15 to 17 atoms): 20 to 27 s each on 16 vCPUs (AMD EPYC).", "RPBE single point of a molecule in our DFT code, with a search for lower electronic states, 2 runs (15 to 17 atoms): 10 to 15 s each on 16 vCPUs (AMD EPYC).", "HSE06-D3(BJ) single point of a molecule in our DFT code, with a search for lower electronic states (15 atoms): 19 s on one H200.", "ωB97M-V single point of a molecule in our DFT code, with a search for lower electronic states (15 atoms): 22 s on one H200.", "r²SCAN+rVV10 single point of a molecule in our DFT code, with a search for lower electronic states, 2 runs (2 to 4 atoms): 32 to 34 s each on 8 vCPUs (AMD EPYC).", "rev-vdW-DF2 single point of a molecule in our DFT code, with a search for lower electronic states, 2 runs (2 to 4 atoms): 18 to 21 s each on 8 vCPUs (AMD EPYC).", "RPBE single point of a molecule in our DFT code, with a search for lower electronic states, 2 runs (2 to 4 atoms): 9 to 11 s each on 8 vCPUs (AMD EPYC).", "HSE06-D3(BJ) single point of a molecule in our DFT code, with a search for lower electronic states, 2 runs (2 to 4 atoms): 19 to 23 s each on 8 vCPUs (AMD EPYC).", "ωB97M-V single point of a molecule in our DFT code, with a search for lower electronic states, 2 runs (2 to 4 atoms): 58 to 66 s each on 8 vCPUs (AMD EPYC).", "HSE06-D3(BJ) single point of a molecule in our DFT code, with a search for lower electronic states (17 atoms): 49 s on 16 vCPUs (AMD EPYC).", "ωB97M-V single point of a molecule in our DFT code, with a search for lower electronic states (17 atoms): 216 s on 16 vCPUs (Intel Xeon)."]}